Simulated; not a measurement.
{"formula": "V6CoGe", "space_group": "Pm-3", "property": "relaxed structure and formation energy", "method": {"name": "r²SCAN", "program": "dft", "known_error": "On magnetic metals in our tests, it missed measured formation enthalpies by 0.08 eV per atom and volumes by 2% on average. Its competing phases and elements may have used any of our builds. Put on one zero, their energies agreed within 0.13 meV per atom in nine of ten, but about one magnetic run in fifty ended in another state."}, "notes": ["A learned potential took the relaxation's first steps, and DFT finished it. No distortion of lower symmetry was looked for, except any that an order of spins or orbitals brings, so the crystal may be unstable against one.", "The hull is built from a list of measured and predicted phases of these elements, in the same method. Most of those were relaxed by a learned potential and then loosely by DFT, which in a few left the potential's cell as it was.", "In our tests the cohesive energies of 22 transition metals missed by 0.4 eV per atom on average, and a compound carries its elements' errors in proportion.", "The states at the Fermi level are averaged over about 0.1 eV.", "The formation energy is relative to bcc V, ferromagnetic fcc Co (lower in r²SCAN than its usual form) and diamond Ge.", "Our list of phases has no other structure of this formula, so none was compared.", "r²SCAN puts the magnetic metals Cr, Fe and Co too low in energy beside many of their compounds, so one that has been made can seem unstable, most of all where that element is among its competing phases. In our tests, the formation energies of CoSb, Co₂P, Zr₂Co, HfCo₂, FeGe, FeSi and Cr₃Si lay about 0.1 to 0.2 eV per atom above measured ones, but those of Pt's alloys with Cr or Fe (CrPt₃, FePt, FePt₃ and Fe₃Pt) lay about as far below.", "r²SCAN can give a metal moments that are too large, or that the real one lacks, and can choose the wrong order."], "caution": "Some of these results are doubtful; see the notes after them.", "structure": {"cell": {"a": 4.683}, "sites": [["V", "6f", 0.2432, 0, 0.5], ["Co", "1a", 0, 0, 0], ["Ge", "1b", 0.5, 0.5, 0.5]], "relaxed_in": "r²SCAN", "before_relaxation": {"source": "a calculated one, made by putting other elements into a structure from the Materials Project or the Crystallography Open Database and relaxing it with the learned potential PET-OMat", "space_group": "Pm-3", "cell": {"a": 4.706}, "sites": [["V", "6f", 0.2438, 0, 0.5], ["Co", "1a", 0, 0, 0], ["Ge", "1b", 0.5, 0.5, 0.5]]}}, "values": {"formation_energy_eV_per_atom": -0.233, "energy_above_hull_meV_per_atom": 39, "cohesive_energy_eV_per_atom": 4.81, "band_gap_eV": 0.0, "states_at_fermi_level_per_eV_per_atom": 1.25, "unenhanced_sommerfeld_coefficient_mJ_per_K2_per_mol_of_atoms": 2.94, "density_g_per_cm3": 7.07, "volume_Å3_per_atom": 12.84, "magnetic_order": "antiferromagnetic", "kind_of_order_is_decided_in_this_method": true, "net_moment_μB_per_formula_unit": 0.0, "dimensions_of_bonding": 3, "is_polar": false, "nearest_neighbours_Å": {"V–V": 2.28, "V–Co": 2.6, "V–Ge": 2.63}, "neighbours": {"V": "10 V (1 at 2.28, 1 at 2.41 and 8 at 2.87 Å), 2 Co at 2.60 Å and 2 Ge at 2.63 Å", "Co": "12 V at 2.60 Å [distorted icosahedron]", "Ge": "12 V at 2.63 Å [icosahedron]"}, "lowest_mixture_of_other_formulas": [{"formula": "V3Co", "space_group": "Pm-3n", "share_of_atoms": 0.5, "formation_energy_eV_per_atom": -0.16, "structure_is_from": "the Materials Project"}, {"formula": "V3Ge", "space_group": "Pm-3n", "share_of_atoms": 0.5, "formation_energy_eV_per_atom": -0.384, "structure_is_from": "the Materials Project"}], "energy_above_that_mixture_meV_per_atom": 39}, "notes_on_the_results": {"notes": ["The relaxed crystal is itself among the listed phases, one from OQMD.", "In its magnetic order, a distortion strains the crystal by up to 0.3%, which is averaged out in the structure that is given."]}, "run_times": {"relaxation_and_ground_state": ["The learned potential PET-OMat, first guess at the structure, which DFT may not use (8 atoms): 8 s on 4 vCPUs (Intel Xeon).", "r²SCAN single point, 11 runs (8 atoms): from 7 s (432 k-points, light settings) to 43 s (432 k-points, spin-polarised, light settings) on 4 vCPUs (AMD EPYC), summing to 4.6 min.", "r²SCAN single point, 8 runs (spin-polarised): from 11 s (16 atoms, 6×6×6 k-mesh, light settings) to 34 s (16 atoms, 432 k-points) on 16 vCPUs (AMD EPYC), summing to 2.2 min.", "r²SCAN relaxation, 2 runs (spin-polarised): 11 s (8 atoms, 432 k-points, 4 steps) and 31 s (16 atoms, 180 k-points, 6 steps) on 16 vCPUs (AMD EPYC).", "r²SCAN single point with band energies (16 atoms, 432 k-points, bands at 203 k-points, spin-polarised): 57 s on 16 vCPUs (AMD EPYC).", "Together these used 80 vCPU-minutes."]}}